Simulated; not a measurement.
{"formula": "Ca2YMg6", "space_group": "P6/mmm", "property": "orbital make-up of the electronic states", "method": {"name": "r²SCAN, with Löwdin's projections of the states", "program": "our DFT code", "known_error": "In our tests on 61 crystals, our DFT code and VASP agreed within 0.05 eV on a centre and 1 point on a share nine times in ten, but another choice of orbitals often changes a share by 10 to 60% of itself, and typically moves a centre by 0.1 eV, or by 0.3 for an early metal's d and 0.7 for a metal's p."}, "notes": ["Our DFT code projects the states on free atoms' orbitals, made orthogonal by Löwdin's method, and our own script averages over energy, so counts and shares are approximate.", "A shell's centre is the mean energy of the middle 80% of its filled states, over all its element's atoms, and its marks are the means around their 10% and 90% points. Its count includes its share of the bonds, so a formally empty shell has one too.", "Energies are from the Fermi level, and states are counted down to −17 eV. A shell may have gaps between its marks, so its centre is a mean and needn't be a level. Weight in a distant band can pull a mark far out, and the centre too.", "Densities of states are of both spins, and are converged to about 5%, except beside narrow peaks and in dips. Those at the Fermi level are averaged over about 0.1 eV, so beside a steep edge they take in its tail.", "The empty d shell of Ca is projected on for the shares, and not for the counts.", "The d shells of Ca and Y are wide enough to take in part of the neighbours' states, so their weight in the filled states and at the Fermi level can be too high."], "caution": "Some of these results are doubtful; see the notes after them.", "values": {"filled_shells": {"Y 4d": {"electrons_per_atom": 2.6, "centre_eV": -1.15, "lower_mark_eV": -2.9, "upper_mark_eV": -0.2}}, "states_at_the_fermi_level_per_eV_per_atom": 0.78, "mean_states_per_eV_per_atom_in_ranges_from_the_fermi_level": {"−1.5 to 0 eV": 0.61, "−0.3 to 0 eV": 0.74, "0 to 0.3 eV": 0.79, "0 to 1.5 eV": 0.63}, "shares_at_the_fermi_level_percent": {"Y 4d": 26, "Ca 3d": 25, "the rest": 49}, "states_at_the_fermi_level_per_eV_per_atom_of_its_element": {"Ca 3d": 0.89, "Y 4d": 1.84}}, "structure": {"cell": {"a": 9.13, "c": 3.494}, "sites": [["Ca", "2c", "1/3", "2/3", 0], ["Y", "1a", 0, 0, 0], ["Mg", "6k", 0.3296, 0, 0.5]], "relaxed_in": "r²SCAN", "starting_structure": "a calculated one from the Alexandria database"}, "ground_state": {"method": "r²SCAN", "program": "our DFT code", "energy_above_hull_meV_per_atom": 80, "magnetic_order": "none"}, "notes_on_the_results": {"notes": ["Within 1.5 eV of the Fermi level the density of states, per eV and atom and averaged over about 0.1 eV, is highest (0.81) at +0.10 eV. Within 1.5 eV of the Fermi level it is lowest (0.42) at the lower end of that range.", "The rest of the states lies in shells that aren't named, such as most elements' outer s, or in no orbital, as between the atoms. At the Fermi level it is so large that the named shells are a poor description. Most metals' empty p shells aren't projected on, so their neighbours' counts and shares take in part of that weight."]}, "run_times": {"this_property": ["Our DFT code, r²SCAN single point with density of states, 2 runs (9 atoms, 250 k-points, 1,539-point k-mesh for the density of states): 11 to 15 s each on 16 vCPUs (AMD EPYC).", "Of these, the runs added for the analysis of the shells (methods run: r²SCAN) used 4.0 vCPU-minutes.", "Of these, the runs added for the analysis of the Fermi level (methods run: r²SCAN) used 2.9 vCPU-minutes.", "A calculation may also rest on runs that weren't added for it."]}}